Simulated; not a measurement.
{"formula": "Tm3Mn3Ga2Si", "space_group": "P-62m", "property": "magnetic moments under pressure", "method": {"name": "r²SCAN, from cells of slightly less and more volume with the shape and atoms relaxed, at 0 K", "program": "our DFT code", "known_error": "In our tests of r²SCAN on three strongly magnetic metals, the net moment's fall with pressure was within 12% of the measured one in two of them, but three times too small in YFe₂, and in 29 crystals whose d ln m/d ln V was 1 or more, another meta-GGA found no magnetic order in half, and typically differed by a factor of two in the rest; none of those tests used our PAW files with 4f in the core."}, "notes": ["r²SCAN can give V, Cr or Mn moments that are too large, or that the real metal lacks, and may then make it far too soft. In one test, on ten metals in which a third or more of the atoms were of those elements and had at least 1 μB, three bulk moduli were 24 to 43% below the measured ones, and the rest within 18%.", "The remaining notes are on the crystal's structure and ground state.", "Tm is calculated as trivalent, with its 4f electrons held in the core, so their moment and levels are left out. Its PAW file is pslibrary's, regenerated with an added f projector that was set by agreement with VASP.", "r²SCAN can give a metal moments that are too large, or that the real one lacks, and can choose the wrong order.", "r²SCAN's large moments on Mn made several metals' volumes over 5% too large in our tests."], "caution": "The crystal's structure or ground state is in some doubt; see the notes after the results.", "structure": {"cell": {"a": 6.989, "c": 4.079}, "sites": [["Tm", "3f", 0.4168, 0, 0], ["Mn", "3g", 0.7687, 0, 0.5], ["Ga", "2d", "1/3", "2/3", 0.5], ["Si", "1a", 0, 0, 0]], "relaxed_in": "r²SCAN", "starting_structure": "a calculated one from the Materials Project"}, "values": {"log_moment_slope_with_log_volume": 0.6, "hydrostatic_bulk_modulus_GPa": 80.2}, "ground_state": {"method": "r²SCAN", "program": "our DFT code", "energy_above_hull_meV_per_atom": 8, "magnetic_order_without_4f_moments": "antiferromagnetic"}, "notes_on_the_results": {"notes": ["With 2% less and more volume (steps of 0.02 in ln V), and the shape and atoms relaxed, in the same magnetic order, the pressure changes by +1.66 and −1.55 GPa, which is a bulk modulus of 80.2 GPa. Each 1% of volume changes a by 0.36% and c by 0.27%.", "The integral of the spin density's size, which is 1.48 μB per atom, changes by −1.25% when squeezed and by +1.15% when stretched, so d ln m/d ln V is 0.60.", "The remaining notes are on the crystal's structure and ground state.", "A non-collinear magnetic order, of which none was calculated, is likely to be lower.", "In its magnetic order, a distortion strains the crystal by up to 0.5% and shifts atoms by up to 0.03 Å, which is averaged out in the structure that is given."]}, "run_times": {"this_property": ["Our DFT code, r²SCAN relaxation in a fixed cell, 7 runs (18 atoms, 240 k-points, spin-polarised): from 95 s (3 steps) to 3.3 min (4 steps) on 16 vCPUs (AMD EPYC), summing to 18 min."]}}